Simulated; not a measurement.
{"property": "hyperfine couplings of a paramagnetic defect, as ESR and ENDOR would see them", "host": "wurtzite AlN", "formula": "AlN", "defect": "C on a site of N next to a vacancy of N", "symbol": "C_N–v_N", "charge": 1, "spin_S": "1/2", "method": "Every coupling is calculated by DFT, and not measured, in the plane-wave PAW program VASP 6.6.1 (a patched build), with the tensors as in Szász, Hornos, Marsman and Gali (Phys. Rev. B 88, 075202). Each is under its method's name: the screened hybrid HSE06; DD-PBE0, an unscreened hybrid with a share of 1/ε∞ = 0.236 of exact exchange (with ε∞ from r²SCAN in our DFT code); the meta-GGA r²SCAN; or the GGA PBEsol. With less exact exchange a trapped carrier tends to spread further. The cell has 160 sites, on r²SCAN's lattice from our DFT code, with the Γ point alone, a cutoff of 400 eV and the PAW files Al_GW, C and N. The starting structure and the spin came from an earlier search over sites, shapes and spins, in r²SCAN and HSE06 in our DFT code. HSE06 relaxed it at that spin, aiming at forces under 0.05 eV/Å. Each method was then made self-consistent at that one structure and spin, from HSE06's orbitals. To show the one k-point's error, which is probably smaller in the hybrids, PBEsol was also run on a 2×2×2 Monkhorst–Pack mesh. The contact term includes VASP's perturbative term for the core's polarisation at C and N, which VASP finds with a GGA's potential in every method. It leaves out the frozen core's polarisation at Al. The calculation is scalar-relativistic, with no spin–orbit coupling, and so has no g shift and no orbital term. It has no vibrations either. Nuclear spins, moments and abundances are from EasySpin's table, after Stone (IAEA INDC(NDS)-0658 and 0650).", "lab_check": "For nuclei other than transition-metal guests' own, the method passed its check against 73 measured couplings of 45 centres: HSE06's median error in a coupling's size was 7%, with 65 within 30%. DD-PBE0's was 7%, r²SCAN's 10% and PBEsol's 19%. HSE06's median error in 16 measured quadrupole couplings' sizes was 8%, and 58 of 71 centres had the point group of their source's model. Signs weren't checked, and many of the measured values were read from abstracts or from others' tables. Another 8 measured centres have no finished calculation.", "known_error": "In tests in HSE06 on a few centres, the largest coupling of the atom with the most spin changed by up to 7% in a cell twice as large (5 centres, in SiC, AlN, Si₃N₄ and HfO₂), by up to 3% with a higher cutoff and finer grids (9 centres), and by under 1% when relaxed further (10). In the first two of those tests, weaker couplings changed by up to 11% and 6%. All of those were at the Γ point. For five more centres in smaller cells of InGaZnO₄, In₂O₃ and ZnO, three of them at a mean-value point, the higher cutoff and finer grids changed none by over 4%. In narrower gaps the spin reaches further, and the errors are larger: for Se⁺ in Si, in PBEsol, 512 sites on a mesh changed the nearest Si's coupling by about 20%, and a weaker one by over a factor of two. Each PAW file was tested on a few small radicals or free ions, against all-electron X2C in PySCF in the same functional, with the coupling's operator by our own code. Each isotope below has VASP's error in a for the worst test with s-like spin, and for the worst with pure p or d spin, whose a comes from polarisation alone, where there was such a test. Those errors are percentages of the all-electron HSE06 value, and a positive one lies on the side away from zero. With p or d spin, much of r²SCAN's and PBEsol's difference from HSE06 in a is this error in the core's treatment, so b and the atoms' spins compare the functionals more fairly. The field gradients weren't tested in that way. Quadrupole couplings of B, Zn, Ga, Ge and In may be somewhat off. Searching 61 defects again, with three times the random moves, found a lower state at 7 of their 183 stable charges (4%).", "definitions": "Couplings are for H = S·A·I, with the state's whole spin S, and include the sign of the isotope's magnetic moment. The isotropic part a is the contact term. The axial part b is half of the dipolar principal value of largest size, so an axial tensor has a + 2b along its axis and a − b across it. At g = 2, 28.0 MHz splits a line by 1 mT. Vzz is the electric field gradient's principal value of largest size, and η is |Vxx − Vyy|/|Vzz|. In the methods other than HSE06, b and Vzz are from the principal values whose axes lie nearest to HSE06's. An atom's spin is the net spin, in electrons, of all the space that is nearer to it than to any other atom, so a vacancy's is shared among its neighbours. The parts by angular momentum are those within its PAW sphere, which misses much of a diffuse orbital and can take in some of a neighbour's. Places are in Å from the defect's middle. They and the axes are in the Cartesian frame of the primitive cell below. A small v is a vacancy.", "notes": ["The quadrupole coupling of Al may be somewhat too small, through its PAW file."], "structure_in_HSE06": {"in_words": "One C lies on a 4-fold site of N, with 4 Al at 1.85 to 1.99 Å. A 4-fold site of N is empty, 2.98 Å from the C.", "atoms_as_element_x_y_z_spin": ["C -0.78 0.45 -1.19 0.12", "Al 0.82 -0.47 -1.04 0.06", "Al -2.37 -0.48 -0.70 0.00", "Al -0.77 2.29 -0.70 0.00", "Al -0.79 0.45 -3.17 0.02", "Al -0.94 0.54 1.72 0.14", "Al 2.48 0.53 1.83 0.20", "Al 0.78 -2.43 1.83 0.20"]}, "spin_on_all_atoms_by_element": {"HSE06": {"Al": 0.66, "C": 0.12, "N": 0.23}, "DD-PBE0": {"Al": 0.65, "C": 0.12, "N": 0.23}, "r²SCAN": {"Al": 0.63, "C": 0.13, "N": 0.24}, "PBEsol": {"Al": 0.63, "C": 0.12, "N": 0.25}, "PBEsol on the mesh": {"Al": 0.62, "C": 0.12, "N": 0.26}}, "isotopes": {"¹³C": {"I": "1/2", "γ/2π_MHz/T": 10.708, "natural_abundance_percent": 1.07, "tests_on_radicals": {"with s-like spin": {"all_electron_a_in_HSE06_MHz": 288, "VASP's_error_percent": {"HSE06": 1, "r²SCAN": 9, "PBEsol": 5}}, "with pure p spin": {"all_electron_a_in_HSE06_MHz": 83.2, "VASP's_error_percent": {"HSE06": 5, "r²SCAN": 40, "PBEsol": 19}}, "VASP's_error_in_b_in_HSE06_percent": 3}}, "²⁷Al": {"I": "5/2", "γ/2π_MHz/T": 11.103, "Q_barn": 0.1466, "natural_abundance_percent": 100.0, "tests_on_radicals": {"with s-like spin": {"all_electron_a_in_HSE06_MHz": 640, "VASP's_error_percent": {"HSE06": -1, "r²SCAN": -5, "PBEsol": 0}}, "with pure p spin": {"all_electron_a_in_HSE06_MHz": -118, "VASP's_error_percent": {"HSE06": 4, "r²SCAN": 11, "PBEsol": -4}}, "VASP's_error_in_b_in_HSE06_percent": 0}}, "¹⁴N": {"I": "1", "γ/2π_MHz/T": 3.078, "Q_barn": 0.02044, "natural_abundance_percent": 99.632, "tests_on_radicals": {"with s-like spin": {"all_electron_a_in_HSE06_MHz": 127, "VASP's_error_percent": {"HSE06": 2, "r²SCAN": 13, "PBEsol": 5}}, "with pure p spin": {"all_electron_a_in_HSE06_MHz": 26.2, "VASP's_error_percent": {"HSE06": 6, "r²SCAN": 67, "PBEsol": 22}}, "VASP's_error_in_b_in_HSE06_percent": 3}}}, "about_the_shells": "No symmetry was imposed on the runs. The approximate point group has those of the crystal's operations that keep the nearby atoms within 0.07 Å (0.2 Å in a flexible network, if its bonds match), and the main spins and their couplings within 15%, in HSE06 or on a mesh if one was run. Spins and tensors are averaged over it, since the supercell and its k-point often have less symmetry than the defect. Where they split like nuclei by more than that, the group found is too low. A shell is the nuclei of one element that lie about as far from the defect's middle and whose principal values match within about 5% of the largest, by symmetry or by chance. Its values are their mean, and its place, neighbours and axis are those of one of them. Only the defect's own atoms, those with the most spin and the most strongly coupled are given, and none that lies nearly as close to the defect's image in the next cell. The values are for one frozen structure, whose spin can be gathered on fewer atoms than ESR finds. A real centre that hops or tunnels between like distortions shows their average, and one on another of the host's sites may differ.", "approximate_point_group": "Cs", "shells": [{"nucleus": "¹³C", "count": 1, "role": "the defect's own", "place_Å": "-0.78 0.45 -1.19", "from_the_nearest_atom_with_the_most_spin_Å": 4.44, "neighbours": "4 Al at 1.85 to 1.99 Å", "spin_on_each_atom": {"HSE06": 0.116, "DD-PBE0": 0.117, "r²SCAN": 0.127, "PBEsol": 0.123, "PBEsol on the mesh": 0.116}, "spin_in_its_sphere_in_HSE06": {"s": 0.005, "p": 0.065}, "isotropic_a_MHz": {"HSE06": 19.1, "DD-PBE0": 19.0, "r²SCAN": 26.5, "PBEsol": 15.9, "PBEsol on the mesh": 13.2}, "core's_part_of_a_in_HSE06_MHz": -12.8, "axial_b_MHz": {"HSE06": 11.4, "DD-PBE0": 11.4, "r²SCAN": 12.7, "PBEsol": 11.7, "PBEsol on the mesh": 11.0}, "principal_values_in_HSE06_MHz": [41.9, 7.9, 7.6], "axis_of_b_in_HSE06": "0.46 -0.27 0.84"}, {"nucleus": "²⁷Al", "count": 2, "role": "the one with the most spin in HSE06", "place_Å": "0.78 -2.43 1.83", "neighbours": "3 N at 1.83 to 1.85 Å", "spin_on_each_atom": {"HSE06": 0.198, "DD-PBE0": 0.197, "r²SCAN": 0.195, "PBEsol": 0.182, "PBEsol on the mesh": 0.182}, "spin_in_its_sphere_in_HSE06": {"s": 0.006, "p": 0.028, "d": 0.007}, "isotropic_a_MHz": {"HSE06": 54.2, "DD-PBE0": 53.5, "r²SCAN": 65.8, "PBEsol": 63.3, "PBEsol on the mesh": 60.9}, "axial_b_MHz": {"HSE06": 12.4, "DD-PBE0": 12.3, "r²SCAN": 12.3, "PBEsol": 11.7, "PBEsol on the mesh": 11.8}, "principal_values_in_HSE06_MHz": [79.0, 42.0, 41.7], "axis_of_b_in_HSE06": "0.01 0.95 -0.32", "quadrupole_coupling_eQVzz/h_MHz": {"HSE06": 23.1, "DD-PBE0": 23.1, "r²SCAN": 21.8, "PBEsol": 21.9, "PBEsol on the mesh": 21.8}, "η_in_HSE06": 0.13}, {"nucleus": "²⁷Al", "count": 1, "place_Å": "-0.94 0.54 1.72", "from_the_nearest_atom_with_the_most_spin_Å": 3.42, "neighbours": "3 N at 1.84 to 1.90 Å", "spin_on_each_atom": {"HSE06": 0.142, "DD-PBE0": 0.142, "r²SCAN": 0.134, "PBEsol": 0.134, "PBEsol on the mesh": 0.133}, "spin_in_its_sphere_in_HSE06": {"s": 0.005, "p": 0.017, "d": 0.005}, "isotropic_a_MHz": {"HSE06": 44.2, "DD-PBE0": 43.9, "r²SCAN": 49.8, "PBEsol": 53.9, "PBEsol on the mesh": 45.5}, "axial_b_MHz": {"HSE06": 7.93, "DD-PBE0": 7.9, "r²SCAN": 7.6, "PBEsol": 7.58, "PBEsol on the mesh": 7.7}, "principal_values_in_HSE06_MHz": [60.1, 36.7, 35.8], "axis_of_b_in_HSE06": "0.83 -0.48 -0.27", "quadrupole_coupling_eQVzz/h_MHz": {"HSE06": 21.5, "DD-PBE0": 21.5, "r²SCAN": 20.2, "PBEsol": 20.3, "PBEsol on the mesh": 20.3}, "η_in_HSE06": 0.52}, {"nucleus": "²⁷Al", "count": 1, "place_Å": "-0.79 0.45 -3.17", "from_the_nearest_atom_with_the_most_spin_Å": 5.98, "neighbours": "3 N at 1.90 to 1.92 Å and 1 C at 1.99 Å", "spin_on_each_atom": {"HSE06": 0.019, "DD-PBE0": 0.019, "r²SCAN": 0.021, "PBEsol": 0.021, "PBEsol on the mesh": 0.019}, "spin_in_its_sphere_in_HSE06": {"s": 0.003, "p": 0.008, "d": 0.003}, "isotropic_a_MHz": {"HSE06": 28.7, "DD-PBE0": 29.1, "r²SCAN": 33.1, "PBEsol": 29.9, "PBEsol on the mesh": 26.1}, "axial_b_MHz": {"HSE06": 3.79, "DD-PBE0": 3.83, "r²SCAN": 4.18, "PBEsol": 4.08, "PBEsol on the mesh": 3.89}, "principal_values_in_HSE06_MHz": [36.2, 24.9, 24.8], "axis_of_b_in_HSE06": "-0.11 0.06 0.99", "quadrupole_coupling_eQVzz/h_MHz": {"HSE06": 2.07, "DD-PBE0": 2.07, "r²SCAN": 1.96, "PBEsol": 1.83, "PBEsol on the mesh": 1.88}, "η_in_HSE06": 0.73}, {"nucleus": "²⁷Al", "count": 1, "place_Å": "0.82 -0.47 -1.04", "from_the_nearest_atom_with_the_most_spin_Å": 3.47, "neighbours": "2 N at 1.84 Å and 1 C at 1.85 Å", "spin_on_each_atom": {"HSE06": 0.057, "DD-PBE0": 0.057, "r²SCAN": 0.047, "PBEsol": 0.059, "PBEsol on the mesh": 0.061}, "spin_in_its_sphere_in_HSE06": {"s": -0.002, "p": 0.004, "d": 0.005}, "isotropic_a_MHz": {"HSE06": -21.7, "DD-PBE0": -21.6, "r²SCAN": -21.4, "PBEsol": -6.7, "PBEsol on the mesh": -5.11}, "axial_b_MHz": {"HSE06": 3.86, "DD-PBE0": 3.87, "r²SCAN": 3.87, "PBEsol": 3.41, "PBEsol on the mesh": 3.45}, "principal_values_in_HSE06_MHz": [-26.8, -24.4, -14.0], "axis_of_b_in_HSE06": "0.65 -0.38 0.66", "quadrupole_coupling_eQVzz/h_MHz": {"HSE06": 28.2, "DD-PBE0": 28.2, "r²SCAN": 26.9, "PBEsol": 26.9, "PBEsol on the mesh": 27.0}, "η_in_HSE06": 0.37}, {"nucleus": "²⁷Al", "count": 2, "caution": "Some of these results are doubtful; see the notes after them.", "place_Å": "2.35 -4.96 1.78", "from_the_nearest_atom_with_the_most_spin_Å": 2.98, "neighbours": "4 N at 1.87 to 1.91 Å", "spin_on_each_atom": {"HSE06": 0.003, "DD-PBE0": 0.003, "r²SCAN": 0.003, "PBEsol": 0.003, "PBEsol on the mesh": 0.003}, "spin_in_its_sphere_in_HSE06": {"s": 0.001, "p": 0.001}, "isotropic_a_MHz": {"HSE06": 8.64, "DD-PBE0": 8.74, "r²SCAN": 9.32, "PBEsol": 9.88, "PBEsol on the mesh": 5.43}, "axial_b_MHz": {"HSE06": 0.57, "DD-PBE0": 0.57, "r²SCAN": 0.62, "PBEsol": 0.55, "PBEsol on the mesh": 0.61}, "principal_values_in_HSE06_MHz": [9.78, 8.12, 8.03], "axis_of_b_in_HSE06": "0.13 0.92 -0.38", "quadrupole_coupling_eQVzz/h_MHz": {"HSE06": -3.04, "DD-PBE0": -3.04, "r²SCAN": -2.96, "PBEsol": -2.95, "PBEsol on the mesh": -2.88}, "η_in_HSE06": 0.93, "notes_on_the_results": {"caution": ["Between the one k-point and the mesh, PBEsol differs by over a third in this shell's largest hyperfine coupling, so every method is rough there."]}}, {"nucleus": "¹⁴N", "count": 1, "place_Å": "-0.77 0.44 3.60", "from_the_nearest_atom_with_the_most_spin_Å": 3.7, "neighbours": "4 Al at 1.89 to 1.92 Å", "spin_on_each_atom": {"HSE06": 0.033, "DD-PBE0": 0.033, "r²SCAN": 0.035, "PBEsol": 0.034, "PBEsol on the mesh": 0.033}, "spin_in_its_sphere_in_HSE06": {"s": 0.002, "p": 0.022}, "isotropic_a_MHz": {"HSE06": 6.18, "DD-PBE0": 6.13, "r²SCAN": 7.16, "PBEsol": 5.38, "PBEsol on the mesh": 4.3}, "core's_part_of_a_in_HSE06_MHz": -1.55, "axial_b_MHz": {"HSE06": 1.72, "DD-PBE0": 1.72, "r²SCAN": 1.85, "PBEsol": 1.64, "PBEsol on the mesh": 1.63}, "principal_values_in_HSE06_MHz": [9.62, 4.5, 4.43], "axis_of_b_in_HSE06": "-0.50 0.29 0.81", "quadrupole_coupling_eQVzz/h_MHz": {"HSE06": 0.62, "DD-PBE0": 0.62, "r²SCAN": 0.64, "PBEsol": 0.59, "PBEsol on the mesh": 0.56}, "η_in_HSE06": 0.13}, {"nucleus": "²⁷Al", "count": 1, "place_Å": "0.77 -0.45 4.26", "from_the_nearest_atom_with_the_most_spin_Å": 3.13, "neighbours": "4 N at 1.89 Å", "spin_on_each_atom": {"HSE06": 0.005, "DD-PBE0": 0.005, "r²SCAN": 0.003, "PBEsol": 0.006, "PBEsol on the mesh": 0.006}, "spin_in_its_sphere_in_HSE06": {"s": 0.001, "p": -0.001}, "isotropic_a_MHz": {"HSE06": 8.49, "DD-PBE0": 8.59, "r²SCAN": 9.19, "PBEsol": 9.84, "PBEsol on the mesh": 12.1}, "axial_b_MHz": {"HSE06": 0.36, "DD-PBE0": 0.36, "r²SCAN": 0.28, "PBEsol": 0.42, "PBEsol on the mesh": 0.41}, "principal_values_in_HSE06_MHz": [9.21, 8.14, 8.13], "axis_of_b_in_HSE06": "-0.04 0.02 1.00", "quadrupole_coupling_eQVzz/h_MHz": {"HSE06": -0.9, "DD-PBE0": -0.9, "r²SCAN": -0.85, "PBEsol": -0.85, "PBEsol on the mesh": -0.84}, "η_in_HSE06": 0.01}], "agreement_between_methods": {"about": "Each is against HSE06. The overlap is 1 − Σ|s − s′|/Σ(|s| + |s′|) over all atoms, and is 1 where their spins are the same. The counts and the mean are over the shells above that have a principal value of 5 MHz or more in HSE06, and the mean is of the changes' sizes, in the principal value whose axis lies nearest to that of HSE06's largest. DD-PBE0 has nearly HSE06's share of exact exchange in this host, so their agreement is little test.", "DD-PBE0": {"overlap_of_the_atoms'_spins": 1.0, "shells_with_the_same_sign_of_a": "8 of 8", "same_strongest_shell": true, "mean_change_in_the_largest_principal_value_percent": 1}, "r²SCAN": {"overlap_of_the_atoms'_spins": 0.97, "shells_with_the_same_sign_of_a": "8 of 8", "same_strongest_shell": true, "mean_change_in_the_largest_principal_value_percent": 11}, "PBEsol": {"overlap_of_the_atoms'_spins": 0.96, "shells_with_the_same_sign_of_a": "8 of 8", "same_strongest_shell": true, "mean_change_in_the_largest_principal_value_percent": 17}}, "host_crystal": {"space_group": "P6_3mc", "primitive_cell_Å": ["3.1071 0.0000 0.0000", "-1.5536 2.6908 0.0000", "0.0000 0.0000 4.9789"], "supercell_matrix": [[-4, 0, 0], [1, -2, 2], [2, 5, 0]], "nearest_image_Å": 12.4}, "run_times": ["a rough start in PBEsol or PBEsol+U, an HSE06 relaxation, and the couplings in HSE06 and then in the three other methods, and in PBEsol on a mesh, in VASP (159 atoms): 2,100 s on 16 vCPUs (Intel Xeon)."]}